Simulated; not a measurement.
{"formula": "Nb2GaC", "space_group": "R3m", "property": "electric field gradients and quadrupole couplings", "method": {"name": "r²SCAN", "program": "dft", "known_error": "In our tests on 74 crystals, 83 quadrupole couplings of various elements lay typically 10% from the measured ones, and within 25% four times in five, though small ones can be far off."}, "notes": ["The gradients are for atoms at rest. Vzz is the tensor's principal value of largest size. A coupling is the size of eQVzz/h, for the isotope's tabulated quadrupole moment Q (Stone, IAEA, INDC(NDS)-0833, 2021). A site's number counts its element's sites in the structure's order."], "caution": "Some of these results are doubtful; see the notes after them.", "values": {"sites": {"Nb1": {"Vzz_1e21_V_per_m2": 3.48, "asymmetry": 0.0, "isotope": "93Nb", "quadrupole_coupling_size_MHz": 26.9, "highest_NQR_line_MHz": 4.49}, "Nb2": {"Vzz_1e21_V_per_m2": 3.92, "asymmetry": 0.0, "isotope": "93Nb", "quadrupole_coupling_size_MHz": 30.4, "highest_NQR_line_MHz": 5.06}, "Ga": {"Vzz_1e21_V_per_m2": -13.5, "asymmetry": 0.0, "Vzz_axis": "along c", "isotope": "69Ga", "quadrupole_coupling_size_MHz": 55.7, "highest_NQR_line_MHz": 27.9}, "C": {"Vzz_1e21_V_per_m2": 0.18, "asymmetry": 0.0}}}, "structure": {"cell": {"a": 3.115, "c": 20.582}, "sites": [["Nb", "3a", 0, 0, 0], ["Nb", "3a", 0, 0, 0.2129], ["Ga", "3a", 0, 0, 0.4389], ["C", "3a", 0, 0, 0.6066]], "relaxed_in": "r²SCAN", "starting_structure": "a calculated one from the Alexandria database"}, "ground_state": {"method": "r²SCAN", "program": "dft", "energy_above_hull_meV_per_atom": 0, "magnetic_order": "none"}, "notes_on_the_results": {"notes": ["By Löwdin's projections, Ga's p orbital along the axis of Vzz holds 0.96 electrons, and the two across it 0.64 each on average. These counts move charge from anions to cations, so they compare only between sites with like neighbours, and to about 0.03 electron. In our tests such counts followed large changes of a gradient, but not always those of about 10%.", "At Nb1, Nb2 and C, a coarser mesh of k-points may change the gradient by up to a quarter, or by 0.04 × 10²¹ V/m² where it is small."]}, "run_times": {"this_property": ["r²SCAN single point with electric field gradients (4 atoms, 19,494 k-points): 22 s on 16 vCPUs (AMD EPYC).", "r²SCAN single point with electric field gradients (4 atoms, 7,744 k-points): 38 s on 4 vCPUs (AMD EPYC).", "r²SCAN single point (4 atoms, 4,624 k-points): 34 s on 4 vCPUs (AMD EPYC).", "Together these used 11 vCPU-minutes."]}}